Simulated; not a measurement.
{"material": "amorphous Al₀.₉Mg₀.₁O₁.₄₅ on InP", "family": "amorphous insulators on silicon, germanium and other cubic channels", "design": {"channel": "InP", "host": "Al", "guest": "Mg", "share": 0.1, "nitrogen": 0}, "what": "one cell of amorphous Al₀.₉Mg₀.₁O₁.₄₅", "formula": "Al46Mg5O74", "method": "Quenched from the melt with the learned potential PET-MAD, which also gave the vibrations, and relaxed with its cell in r²SCAN (our DFT code). The gap with vibrations is from one snapshot, so its difference from the gap at rest is noisy. A gap is at Γ. It passes over one filled level for every 20 anions, and up to as many empty ones that are spread over fewer than ten atoms. Our DFT code is version 0.2.0, and VASP is version 6.6.1, in our patched build r10. PET-MAD gives forces in two ways, as the gradient of its energy and by a quicker direct prediction, which needn't agree with it. This cell was quenched with the gradient, and the glasses in the method's own check against measurements with the direct forces. The optical permittivity is from r²SCAN in VASP.", "check_against_measurements": {"summary": "This method failed its check, against internal photoemission from one group on 12 channels and photoemission from seven groups on silicon. Between channels, a change in the insulator's conduction edge over the channel's valence edge was 0.68 eV off (root mean square), where 0.5 was allowed and predicting no change gives 0.70. A change of insulator was 0.69 eV off for electrons, against 0.64, and 0.87 for holes, against 0.92. Without silica, both were about twice as far off as predicting no change. Against internal photoemission, the conduction edges of insulators other than silica lay 0.5 eV too low on silicon, on average, and 0.5 eV too high on germanium. Barriers for holes were 0.7 eV too high on average, and Al₂O₃'s and HfO₂'s on silicon 0.9 to 2.3 eV too high. Nine of the alloy channels weren't compared, SiGe among them. The channel's gap, which the barrier for electrons subtracts, is unchecked, as are the density, the permittivity and the bonds.", "properties": {}}, "caveats": ["By our own rule, a cell is partly crystallised if its cations' strongest Bragg peak is over half a perfect crystal's. Glassy ones have 0.15 to 0.4 of it, and some lie between.", "The hybrid's gaps of these glasses can miss those of real films by about 2 eV either way. Silica's is 9.9 eV against a measured 8.9 (Afanas'ev and Stesmans, 2000)."], "quench_ps": 13.8, "partly_crystallised": false, "density_g_cm3": 2.797, "optical_permittivity_zz": 2.612, "gap_ev": {"r2scan": 4.044, "hse06": 5.125, "dielectric_dependent_pbe0": 7.181, "dielectric_dependent_pbe0_with_vibrations": 7.143}, "cations": {"Al": {"anions_around": 4.391, "median_bond_angstrom": 1.8}, "Mg": {"anions_around": 4.6, "median_bond_angstrom": 2.072}}, "largest_force_left_ev_angstrom": 0.012, "structure_from_learned_potential": {"lattice_angstrom": [[11.518, 0.0, 0.0], [0.0, 11.518, 0.0], [0.0, 0.0, 11.518]], "sites_fractional": [["Al", 0.4671, 0.5394, 0.454], ["O", 0.2547, 0.2907, 0.9413], ["O", 0.7128, 0.9116, 0.5506], ["O", 0.3321, 0.4932, 0.5175], ["Al", 0.1885, 0.2281, 0.639], ["Al", 0.6359, 0.6089, 0.9792], ["O", 0.9695, 0.7502, 0.7285], ["Al", 0.3264, 0.3479, 0.4518], ["Al", 0.7266, 0.5068, 0.5135], ["Al", 0.9034, 0.873, 0.7945], ["Al", 0.6432, 0.0207, 0.0347], ["O", 0.9356, 0.0393, 0.4723], ["O", 0.518, 0.724, 0.9297], ["O", 0.5442, 0.0505, 0.1425], ["O", 0.2686, 0.3528, 0.7129], ["Al", 0.0413, 0.5987, 0.1933], ["Al", 0.32, 0.2483, 0.8155], ["O", 0.3936, 0.5743, 0.738], ["Al", 0.8377, 0.922, 0.4675], ["Al", 0.2837, 0.4928, 0.6619], ["O", 0.6721, 0.176, 0.013], ["Al", 0.0294, 0.6022, 0.7545], ["O", 0.1701, 0.5385, 0.1127], ["O", 0.9657, 0.469, 0.1318], ["O", 0.7416, 0.7219, 0.935], ["O", 0.3638, 0.4774, 0.1923], ["O", 0.8794, 0.443, 0.4688], ["Mg", 0.2389, 0.9704, 0.4126], ["O", 0.5092, 0.7994, 0.513], ["O", 0.717, 0.3935, 0.6303], ["Mg", 0.7188, 0.6122, 0.2156], ["O", 0.1445, 0.6878, 0.2854], ["O", 0.182, 0.319, 0.5077], ["Al", 0.8684, 0.7398, 0.0271], ["O", 0.1775, 0.5965, 0.7028], ["O", 0.0919, 0.8863, 0.3639], ["O", 0.3514, 0.912, 0.9431], ["O", 0.1818, 0.8666, 0.1144], ["O", 0.2544, 0.0927, 0.0958], ["Al", 0.9955, 0.9986, 0.3228], ["Al", 0.4386, 0.608, 0.1921], ["O", 0.0389, 0.6294, 0.5106], ["O", 0.4756, 0.3987, 0.3905], ["Al", 0.6516, 0.7713, 0.5735], ["Al", 0.644, 0.8087, 0.8524], ["Al", 0.7411, 0.8768, 0.2221], ["Mg", 0.5622, 0.2488, 0.4447], ["Al", 0.4492, 0.9992, 0.8605], ["Al", 0.2855, 0.6854, 0.7689], ["Al", 0.3803, 0.7626, 0.9876], ["O", 0.1089, 0.2853, 0.163], ["O", 0.0454, 0.5498, 0.8889], ["O", 0.9803, 0.2579, 0.365], ["O", 0.9233, 0.8023, 0.4947], ["O", 0.4011, 0.2222, 0.4964], ["O", 0.5949, 0.1582, 0.5906], ["Al", 0.4178, 0.8788, 0.6122], ["O", 0.9611, 0.0032, 0.7295], ["O", 0.4336, 0.2686, 0.1102], ["Al", 0.8705, 0.29, 0.4676], ["Al", 0.3347, 0.1982, 0.0245], ["O", 0.694, 0.5007, 0.352], ["O", 0.4159, 0.1438, 0.9004], ["O", 0.757, 0.5401, 0.0556], ["O", 0.7716, 0.9719, 0.0969], ["Al", 0.9843, 0.1006, 0.609], ["Al", 0.1289, 0.6171, 0.9898], ["O", 0.631, 0.5332, 0.8361], ["Al", 0.9836, 0.3497, 0.2293], ["Al", 0.2091, 0.4214, 0.2056], ["O", 0.367, 0.9913, 0.5237], ["O", 0.3609, 0.725, 0.1352], ["O", 0.4634, 0.6453, 0.3424], ["O", 0.1449, 0.0972, 0.3197], ["Al", 0.9937, 0.5253, 0.4121], ["O", 0.0089, 0.6877, 0.0667], ["Al", 0.129, 0.1346, 0.1709], ["O", 0.5683, 0.5527, 0.5677], ["Al", 0.5671, 0.1969, 0.1256], ["Al", 0.7186, 0.2418, 0.644], ["O", 0.5868, 0.2901, 0.245], ["Al", 0.434, 0.3523, 0.243], ["Mg", 0.7848, 0.4665, 0.7811], ["O", 0.3393, 0.8553, 0.3287], ["O", 0.9984, 0.0475, 0.1651], ["Al", 0.9096, 0.6825, 0.5928], ["O", 0.1252, 0.1189, 0.541], ["Al", 0.2429, 0.7897, 0.2262], ["Al", 0.1202, 0.2127, 0.4161], ["O", 0.256, 0.6901, 0.9202], ["Al", 0.5459, 0.592, 0.7229], ["O", 0.5685, 0.5974, 0.1219], ["Al", 0.7151, 0.3599, 0.2927], ["O", 0.6133, 0.8376, 0.2919], ["O", 0.0853, 0.4529, 0.3109], ["O", 0.9041, 0.1201, 0.9396], ["O", 0.8245, 0.3288, 0.1896], ["Al", 0.0243, 0.0991, 0.8382], ["O", 0.7298, 0.2707, 0.4159], ["O", 0.904, 0.5493, 0.6872], ["Al", 0.4297, 0.1111, 0.5996], ["O", 0.1126, 0.0232, 0.9281], ["O", 0.7951, 0.752, 0.1599], ["O", 0.5864, 0.9497, 0.9135], ["O", 0.4888, 0.9877, 0.7089], ["Al", 0.9171, 0.0003, 0.0401], ["O", 0.3127, 0.1479, 0.6993], ["O", 0.595, 0.7411, 0.7153], ["O", 0.3234, 0.8082, 0.6997], ["Al", 0.4817, 0.804, 0.3581], ["O", 0.8234, 0.3552, 0.918], ["O", 0.2873, 0.3155, 0.3031], ["Al", 0.2201, 0.9637, 0.0121], ["O", 0.7582, 0.6591, 0.547], ["Mg", 0.6689, 0.0151, 0.6924], ["O", 0.754, 0.892, 0.7771], ["O", 0.922, 0.8719, 0.9517], ["Al", 0.0338, 0.7437, 0.3914], ["O", 0.9396, 0.6319, 0.3116], ["Al", 0.8458, 0.4233, 0.0545], ["Al", 0.7805, 0.2099, 0.9094], ["O", 0.8681, 0.2108, 0.5968], ["O", 0.0664, 0.1977, 0.7317], ["O", 0.8467, 0.9349, 0.3145], ["O", 0.7233, 0.1681, 0.7764]]}, "structure_after_r2scan": {"lattice_angstrom": [[11.149, 0.014, 0.273], [0.014, 11.723, 0.074], [0.273, 0.074, 11.576]], "sites_fractional": [["Al", 0.4677, 0.5402, 0.4536], ["O", 0.268, 0.303, 0.9369], ["O", 0.7113, 0.9106, 0.5487], ["O", 0.3268, 0.4981, 0.522], ["Al", 0.1939, 0.2263, 0.6327], ["Al", 0.6331, 0.6082, 0.9771], ["O", 0.9692, 0.7445, 0.73], ["Al", 0.321, 0.3554, 0.4621], ["Al", 0.7266, 0.5053, 0.5132], ["Al", 0.9073, 0.8707, 0.7897], ["Al", 0.6447, 0.0157, 0.0413], ["O", 0.942, 0.0362, 0.4662], ["O", 0.515, 0.7258, 0.9289], ["O", 0.5391, 0.046, 0.1507], ["O", 0.2781, 0.3493, 0.7061], ["Al", 0.0416, 0.6046, 0.1957], ["Al", 0.3259, 0.2489, 0.8106], ["O", 0.3914, 0.5759, 0.7395], ["Al", 0.844, 0.9192, 0.466], ["Al", 0.2826, 0.4928, 0.6688], ["O", 0.6699, 0.1707, 0.0184], ["Al", 0.0192, 0.5995, 0.7639], ["O", 0.1726, 0.5382, 0.1074], ["O", 0.9584, 0.4784, 0.1404], ["O", 0.744, 0.7194, 0.9315], ["O", 0.3611, 0.4739, 0.2025], ["O", 0.8803, 0.4435, 0.4701], ["Mg", 0.2427, 0.9794, 0.4172], ["O", 0.5064, 0.7936, 0.516], ["O", 0.7143, 0.3899, 0.6328], ["Mg", 0.7131, 0.6079, 0.2097], ["O", 0.1489, 0.6875, 0.2833], ["O", 0.1695, 0.3251, 0.514], ["Al", 0.8705, 0.7411, 0.0216], ["O", 0.1721, 0.5923, 0.7134], ["O", 0.103, 0.8846, 0.3553], ["O", 0.3469, 0.9127, 0.9398], ["O", 0.1783, 0.8799, 0.1212], ["O", 0.2516, 0.101, 0.0812], ["Al", 0.0049, 0.9987, 0.3149], ["Al", 0.4261, 0.6111, 0.1955], ["O", 0.0454, 0.6291, 0.5089], ["O", 0.4699, 0.3997, 0.3929], ["Al", 0.6533, 0.7702, 0.5712], ["Al", 0.6438, 0.8065, 0.8523], ["Al", 0.75, 0.871, 0.2225], ["Mg", 0.5597, 0.2498, 0.4485], ["Al", 0.4541, 0.0005, 0.8635], ["Al", 0.2812, 0.6861, 0.7688], ["Al", 0.3727, 0.7654, 0.989], ["O", 0.1134, 0.2937, 0.1585], ["O", 0.0257, 0.549, 0.9003], ["O", 0.9875, 0.2628, 0.3609], ["O", 0.9313, 0.804, 0.5023], ["O", 0.3922, 0.2259, 0.5063], ["O", 0.5924, 0.1583, 0.5929], ["Al", 0.4168, 0.8799, 0.615], ["O", 0.9701, 0.9979, 0.7204], ["O", 0.4311, 0.2662, 0.1186], ["Al", 0.875, 0.2928, 0.4674], ["Al", 0.3419, 0.207, 0.0189], ["O", 0.6921, 0.4968, 0.3499], ["O", 0.423, 0.1457, 0.8959], ["O", 0.7524, 0.5345, 0.0496], ["O", 0.7779, 0.9675, 0.0983], ["Al", 0.9913, 0.0983, 0.5984], ["Al", 0.1246, 0.6134, 0.9884], ["O", 0.6271, 0.5323, 0.8368], ["Al", 0.9812, 0.3554, 0.2297], ["Al", 0.207, 0.4238, 0.2013], ["O", 0.3744, 0.9933, 0.5256], ["O", 0.353, 0.7293, 0.137], ["O", 0.4582, 0.6454, 0.3433], ["O", 0.1471, 0.0998, 0.3105], ["Al", 0.9969, 0.5291, 0.4136], ["O", 0.0127, 0.6929, 0.0693], ["Al", 0.1268, 0.1436, 0.1658], ["O", 0.5676, 0.5488, 0.567], ["Al", 0.5654, 0.189, 0.1366], ["Al", 0.7164, 0.241, 0.6461], ["O", 0.5834, 0.2812, 0.2545], ["Al", 0.4297, 0.3479, 0.2504], ["Mg", 0.7814, 0.4586, 0.7824], ["O", 0.3414, 0.8598, 0.3318], ["O", 0.9979, 0.0545, 0.1602], ["Al", 0.913, 0.68, 0.595], ["O", 0.1404, 0.1201, 0.528], ["Al", 0.2365, 0.805, 0.2339], ["Al", 0.1386, 0.223, 0.4023], ["O", 0.2505, 0.6922, 0.9201], ["Al", 0.548, 0.592, 0.7225], ["O", 0.5604, 0.5995, 0.1202], ["Al", 0.7141, 0.3579, 0.2922], ["O", 0.6182, 0.8352, 0.2977], ["O", 0.0861, 0.4576, 0.3076], ["O", 0.8986, 0.1152, 0.9305], ["O", 0.8255, 0.3252, 0.1845], ["Al", 0.0227, 0.0935, 0.8284], ["O", 0.7316, 0.2746, 0.4172], ["O", 0.9007, 0.5477, 0.6892], ["Al", 0.4297, 0.1097, 0.6025], ["O", 0.0981, 0.0208, 0.9336], ["O", 0.7936, 0.7463, 0.1558], ["O", 0.589, 0.9477, 0.9204], ["O", 0.4901, 0.9822, 0.7119], ["Al", 0.931, 0.9995, 0.0306], ["O", 0.3094, 0.1433, 0.7058], ["O", 0.5978, 0.738, 0.7149], ["O", 0.3119, 0.8087, 0.6972], ["Al", 0.4812, 0.8009, 0.3625], ["O", 0.8256, 0.3512, 0.9183], ["O", 0.2763, 0.3085, 0.3167], ["Al", 0.2159, 0.9699, 0.0123], ["O", 0.7614, 0.6566, 0.5435], ["Mg", 0.6732, 0.0133, 0.6899], ["O", 0.7551, 0.8906, 0.7724], ["O", 0.9248, 0.8697, 0.9445], ["Al", 0.0378, 0.7444, 0.3923], ["O", 0.9386, 0.6365, 0.319], ["Al", 0.8509, 0.4253, 0.0493], ["Al", 0.7774, 0.2093, 0.909], ["O", 0.8694, 0.2063, 0.5914], ["O", 0.0652, 0.1936, 0.7236], ["O", 0.8582, 0.9238, 0.313], ["O", 0.7183, 0.1695, 0.7782]]}, "run_times": ["r²SCAN and HSE06 on the channel's crystal in our DFT code (8 atoms): 28 s on 16 vCPUs (AMD EPYC).", "melt and quench of the insulator on the channel with PET-MAD, 10 runs (274 atoms): 1,284 to 1,619 s each on 16 vCPUs (AMD EPYC).", "r²SCAN relaxation of the stack in our DFT code, 10 runs (274 atoms): 150 to 341 s each on 16 vCPUs (AMD EPYC, Intel Xeon).", "melt, quench and vibrations of the glass with PET-MAD, on its energy's gradient, 6 runs (125 atoms): 2,507 to 2,859 s each on 4 vCPUs (Intel Xeon).", "r²SCAN relaxation of the glass in our DFT code, 6 runs (125 atoms): 58 to 301 s each on 16 vCPUs (AMD EPYC, Intel Xeon).", "levels of the glass in our DFT code, once with HSE06 and twice with dielectric-dependent PBE0, 6 runs (125 atoms): 125 to 426 s each on 16 vCPUs (AMD EPYC, Intel Xeon)."]}